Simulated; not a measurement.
{"formula": "Hf7Co3", "space_group": "P6_3mc", "property": "electric field gradients and quadrupole couplings", "method": {"name": "r²SCAN", "program": "dft", "known_error": "In our tests on 74 crystals, 83 quadrupole couplings of various elements lay typically 10% from the measured ones, and within 25% four times in five, though small ones can be far off."}, "notes": ["The gradients are for atoms at rest. Vzz is the tensor's principal value of largest size. A coupling is the size of eQVzz/h, for the isotope's tabulated quadrupole moment Q (Stone, IAEA, INDC(NDS)-0833, 2021). A site's number counts its element's sites in the structure's order.", "Spin–orbit coupling is left out, which can move the gradients at and beside Hf. In our tests it moved some heavy elements' by next to nothing, and Bi's in Bi₂Se₃ by over half.", "The remaining notes are on the crystal's structure and ground state.", "r²SCAN puts the magnetic metals Cr, Fe and Co too low in energy beside many of their compounds, so one that has been made can seem unstable, most of all where that element is among its competing phases."], "caution": "Some of these results are doubtful; see the notes after them.", "values": {"sites": {"Hf1": {"Vzz_1e21_V_per_m2": 2.83, "asymmetry": 0.0, "isotope": "177Hf", "quadrupole_coupling_size_MHz": 231, "highest_NQR_line_MHz": 49.5}, "Hf2": {"Vzz_1e21_V_per_m2": 20.6, "asymmetry": 0.99, "isotope": "177Hf", "quadrupole_coupling_size_MHz": 1683, "highest_NQR_line_MHz": 323}, "Hf3": {"Vzz_1e21_V_per_m2": -9.07, "asymmetry": 0.9, "isotope": "177Hf", "quadrupole_coupling_size_MHz": 739, "highest_NQR_line_MHz": 145}, "Co": {"Vzz_1e21_V_per_m2": 9.09, "asymmetry": 0.22, "Vzz_axis": "at 50° to its shortest bond (to Hf)", "isotope": "59Co", "quadrupole_coupling_size_MHz": 92.3, "highest_NQR_line_MHz": 19.7}}}, "structure": {"cell": {"a": 8.759, "c": 5.576}, "sites": [["Hf", "2b", "1/3", "2/3", 0], ["Hf", "6c", 0.131, 0.869, 0.192], ["Hf", "6c", 0.4623, 0.5377, 0.498], ["Co", "6c", 0.19, 0.81, 0.7509]], "relaxed_in": "r²SCAN", "starting_structure": "a calculated one from the Alexandria database"}, "ground_state": {"method": "r²SCAN", "program": "dft", "energy_above_hull_meV_per_atom": 69, "magnetic_order": "none"}, "notes_on_the_results": {"notes": ["By Löwdin's projections, Co's d orbitals hold 7.93 electrons, and dxy + dx²−y² − (dxz + dyz)/2 − dz² is 0.00, with z along the axis of Vzz. These counts move charge from anions to cations, so they compare only between sites with like neighbours, and to about 0.03 electron. A positive imbalance makes Vzz more positive, but uneven p orbitals, which aren't counted, often outweigh it.", "At Hf1, Hf2 and Hf3, a coarser mesh of k-points may change the gradient by up to a quarter, or by 0.04 × 10²¹ V/m² where it is small.", "Where the asymmetry is near 1, Vzz's sign and axis say little."]}, "run_times": {"this_property": ["r²SCAN single point with electric field gradients, 2 runs (20 atoms): 71 s (324 k-points) and 2.2 min (768 k-points) on 16 vCPUs (Intel Xeon).", "r²SCAN single point (20 atoms, 324 k-points): 1.8 min on 16 vCPUs (Intel Xeon).", "Together these used 83 vCPU-minutes."]}}